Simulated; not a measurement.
{"property": "binding of a point defect to a dislocation", "host": "BAs", "host_structure": "zinc-blende", "dislocation": "30° Shockley partial", "burgers_vector": "1/6⟨112⟩, 1.95 Å long", "line": "⟨110⟩", "glide_plane": "{111}", "core": "B core", "form": "glide set, with its core atoms paired along the line", "defect": "O in place of As", "series": ["Substitutes for As, and its vacancy, at the 30° Shockley partial (B core) in BAs, by defect", "O in place of As at the dislocations of BAs, by dislocation"], "definition": "The defect's energy in the perfect crystal less that at its best place found at the core, each over the same cell without it, so that a positive value means attraction. The defect is defined by the atoms added and removed, and may take any shape. The main value has the Fermi level at the middle of each method's own gap, and on each side the charge that HSE06 makes stable there, among those found. The cores' own bands keep their filling.", "cell": "A periodic cell of 576 atoms, 13.5 Å long along the line, has two straight dislocations of opposite sign, joined by a ribbon of intrinsic stacking fault. Each lies 16 Å from the nearest other, and the cell was strained to cancel its mean stress, except along the line. The two cores are chemically unlike, and can carry opposite charges, which shifts each one's electrostatic potential. One dislocation takes the defect.", "method": "Plane-wave PAW DFT in our DFT code, at 0 K, with no vibrations or spin–orbit coupling. Every run has a cutoff of 330 eV (the middle of its fade, and below the program's default for many elements), with our DFT code's larger frozen core for As, and Gaussian smearing of 0.01 eV. r²SCAN relaxed the structures, at its own lattice. The values in HSE06 and a dielectric-dependent r²SCAN hybrid (10.7% exact exchange, which is 1/ε∞ in r²SCAN) are single points on those. Each supercell's energy follows our DFT code's search for lower electronic states, magnetic ones included. The reference is a perfect supercell of 576 atoms with the same length along the line. Forces are under 0.02 eV/Å, at the k-point (¼, ¼, ¼). Charged cells have Kumagai and Oba's correction, with r²SCAN's static permittivity (a mean of 9.4), and the two cells are aligned by the potential at the atoms farthest from the cores. A charge counts only where our own test finds its carriers bound to the defect, and not spread through the cell or along a core. A carrier that only a hybrid's own relaxation would trap is missed.", "search": "At the core the learned potential PET-MAD made 68 relaxations, from unlike sites and from random leaps. At each charge of the main search another learned potential relaxed 48 starts. DFT relaxed 17 structures: the lowest of those and some sites picked for their strain or bonding, and at other charges its own lowest and some with a bond opened. The perfect crystal was searched likewise, with 6 in DFT.", "known_errors": "This kind of calculation missed its small check against measurements. In Si, r²SCAN binds neutral O 44% and neutral B 90% more strongly than measured, and neutral Au 53% more weakly, though measurements average over sites. A weaker check of sites, mostly against images of nitride alloys, passed with 9 of 10: in eight cases in GaN, AlN and diamond (four from one experiment) r²SCAN puts the solute on the observed side of the core, as its size alone would, and in GaN it picks the dislocation that gathers more Al, but not the one that gathers more Mg. Binding energies in other hosts, and the charge levels, are unchecked. In 15 repeats, a cell with 1.8 times the atoms changed r²SCAN's binding by 0.025 eV (3%) on average, and by up to 0.08 eV (20%) for a charged dopant in GaAs. In 5, a longer line changed it by 0.016 eV (1%) on average. In 29 random cases, two searches from different seeds, one twice as wide and neither with exchanges of atoms, gave main values within 0.05 eV in 25. For a vacancy and an interstitial in SiC they differed by 0.6 and 0.7 eV (19 and 66%). In 6 cases the energy at some charge differed by over 0.1 eV, so the other charges and the levels are less sure. On 67 bindings in 14 semiconductors, r²SCAN in VASP differed by 0.024 eV (2%) on average, and at most by 0.18 eV (43%), for Cu in InP. That leaves out five in which VASP ended in another spin state, and those in which it gave no value. In 58 tests of r²SCAN, PBEsol and RPBE on small cells, these settings gave forces within 0.5% of those at 600 eV with the default cores.", "doubts": ["Some of these results are doubtful; see the notes after them."], "charge": {"at_the_core": 0, "in_the_perfect_crystal": 0}, "binding_energy_eV": {"r²SCAN": 1.51, "HSE06": 1.66, "dielectric-dependent r²SCAN hybrid": 1.62}, "by_charge": {"+1": {"r²SCAN at the core": "2 B at 1.44 Å, 0.0 μB", "r²SCAN in the perfect crystal": "2 B at 1.47 Å, 0.0 μB", "binding_eV": {"r²SCAN": 1.74, "HSE06": 1.86}}, "0": {"r²SCAN at the core": "2 B at 1.42–1.43 Å, 1.0 μB", "r²SCAN in the perfect crystal": "2 B at 1.45 Å, 1.0 μB", "binding_eV": {"r²SCAN": 1.51, "HSE06": 1.66}}, "−1": {"r²SCAN at the core": "2 B at 1.41 Å, 0.0 μB", "r²SCAN in the perfect crystal": "2 B at 1.42 Å, 0.0 μB", "binding_eV": {"r²SCAN": 1.5, "HSE06": 1.7}}, "−3": {"r²SCAN at the core": "changes the other dislocation's bonds, probably by passing carriers to it", "r²SCAN in the perfect crystal": "not calculated"}}, "charge_levels": {"about": "Transitions between the charges that count, in eV above the perfect crystal's valence edge, so with no shallow, hydrogen-like ones. HSE06 has only the charges that r²SCAN makes stable in or near its gap, at the core or in the crystal. The core's are given only within the window in which the clean core stays neutral, as judged by the clean array's bands and by opening a bond to trap two carriers.", "r²SCAN": {"crystal's_gap": 1.4, "in_the_perfect_crystal": {"+1/0": 0.07, "0/−1": 0.67}, "window": [0.11, 0.7], "at_the_core": {"+1/0": 0.31}, "binding_eV_with_the_Fermi_level_at_the_window's_ends": [1.71, 1.5]}, "HSE06": {"crystal's_gap": 1.84, "in_the_perfect_crystal": {"+1/0": 0.44, "0/−1": 0.98}, "window": [0.12, 1.16], "at_the_core": {"+1/0": 0.65, "0/−1": 0.94}, "binding_eV_with_the_Fermi_level_at_the_window's_ends": [1.86, 1.7]}}, "by_place": {"about": "r²SCAN's binding at each unlike place that it relaxed, with the charge +1 there and in the perfect crystal.", "columns": ["x from the core's middle (Å)", "y", "the clean site's volume (% over the crystal's)", "nearest atoms", "binding (eV)"], "rows": [[-1.8, -0.8, 12.3, "2 B at 1.44 Å", 1.74], [2.0, -0.8, 12.7, "2 B at 1.43–1.44 Å", 1.72], [0.4, 2.4, 0.8, "3 B at 1.57–1.63 Å", 1.66], [-1.6, -0.1, 0.2, "4 B at 1.46–2.68 Å", 1.12], [-1.1, 4.9, -3.6, "3 B at 1.47–2.64 Å", 0.71], [6.7, 7.6, 0.0, "2 B at 1.47 Å", 0.1, "between the dislocations"]]}, "structures_in_r²SCAN": {"about": "Of the main states. Atoms are given in Å from the guest, with z along the line, and at the core y normal to {111}. The crystal's nearest neighbours are 2.07 Å apart. A Löwdin charge depends on its basis, and suits only a comparison of the two places.", "clean_core": {"period_ang": 6.77, "in_6.77_ang_of_line": {"rings_of_3_4_5_or_7_atoms": {"5": 3}, "atoms_without_their_four_usual_neighbours": {"B bonded to 3 As and 1 B": 2}}, "shortest_and_longest_bonds_ang": {"B–As": [2.0, 2.19], "B–B": [1.82, 1.82]}, "least_and_greatest_bond_angle_deg": [87, 130]}, "at_the_core": {"ang_from_the_core's_middle": 1.9, "side": "away from the extra half-plane (stretched)", "clean_site's_Voronoi_volume_percent_over_the_crystal's": 12.3, "clean_site's_neighbours": {"B": 4}, "nearest_atoms": "2 B at 1.42–1.43 Å", "ang_off_its_site": 0.9, "host_atoms_that_moved_over_0.3_bonds": 0, "Lowdin_charge_e": -0.42, "moment_added_to_the_cell_muB": 1.0, "guest's_Hirshfeld_moment_muB": 0.03, "atoms": ["O 0.00 0.00 0.00", "B 0.22 -1.39 -0.16", "B -0.74 0.76 0.96", "As 0.07 0.38 2.84", "As -1.68 -2.35 -0.37", "B -0.97 1.28 -2.54", "As -2.80 0.34 1.10", "As 1.36 -2.30 1.51", "As 1.31 -2.14 -1.84", "As -0.94 3.00 0.80", "B 2.11 1.45 -2.09", "B -2.73 -1.71 1.27", "B 0.30 -1.66 3.12", "As -2.77 0.43 -2.26"]}, "in_the_perfect_crystal": {"nearest_atoms": "2 B at 1.45 Å", "ang_off_its_site": 0.67, "host_atoms_that_moved_over_0.3_bonds": 0, "Lowdin_charge_e": -0.42, "moment_added_to_the_cell_muB": 1.0, "guest's_Hirshfeld_moment_muB": 0.05, "relaxation_volume_from_the_cell's_pressure_ang3": -2.3, "atoms": ["O 0.00 0.00 0.00", "B 1.23 0.76 0.00", "B -0.31 -1.41 0.00", "B -1.67 1.18 1.92", "B -1.67 1.18 -1.92", "As 0.47 -2.36 1.70", "As 2.38 0.34 1.70", "As 0.47 -2.36 -1.70", "As 2.38 0.34 -1.70", "As 1.31 3.00 0.00", "As -2.39 -2.24 0.00", "B 2.42 -1.71 1.73", "B 2.42 -1.71 -1.73", "As -0.54 0.38 3.38", "As -0.54 0.38 -3.38"]}}, "notes_on_the_results": {"doubts": ["In r²SCAN the clean cell would itself take up charge at that Fermi level, so the neutral line isn't the true reference there.", "Our DFT code warned of gap_may_close in HSE06 and the dielectric-dependent r²SCAN hybrid."]}, "run_times": ["r²SCAN relaxation of the host alone in the dipole's cell, with a search for lower electronic states, in our DFT code (576 atoms): 33 s on one H100.", "a search of a defect's sites and shapes, with the learned potential PET-MAD, 2 runs (576 atoms): 322 to 395 s each on 16 vCPUs (AMD EPYC, Intel Xeon).", "r²SCAN relaxation of the defect in the dipole's cell, with a search for lower electronic states, in our DFT code, 17 runs (576 atoms): 21 to 98 s each on one H100.", "relaxations with a learned potential, and not DFT, 8 runs (576 atoms): 4 to 13 s each on one shared H100.", "r²SCAN relaxation of the host after the guest has left, in the dipole's cell, with a search for lower electronic states, in our DFT code, 3 runs (576 atoms): 22 to 31 s each on one H100.", "HSE06 single point of the defect in the dipole's cell, with a search for lower electronic states, in our DFT code, 3 runs (576 atoms): 39 to 48 s each on one H100.", "HSE06 single point of the host alone in the dipole's cell, with a search for lower electronic states, in our DFT code (576 atoms): 39 s on one H100.", "r²SCAN relaxation of carriers that the clean core traps, in the dipole's cell, with a search for lower electronic states, in our DFT code, 2 runs (576 atoms): 32 to 42 s each on one H100.", "dielectric-dependent r²SCAN hybrid single point of the defect in the dipole's cell, with a search for lower electronic states, in our DFT code (576 atoms): 64 s on one H100.", "dielectric-dependent r²SCAN hybrid single point of the host alone in the dipole's cell, with a search for lower electronic states, in our DFT code (576 atoms): 48 s on one H100.", "r²SCAN relaxation of the host alone in the perfect supercell, with a search for lower electronic states, in our DFT code (576 atoms): 20 s on one H100.", "r²SCAN relaxation of the defect in the perfect supercell, with a search for lower electronic states, in our DFT code, 6 runs (576 atoms): 27 to 70 s each on one H100.", "HSE06 single point of the defect in the perfect supercell, with a search for lower electronic states, in our DFT code, 3 runs (576 atoms): 36 to 50 s each on one H100.", "HSE06 single point of the host alone in the perfect supercell, with a search for lower electronic states, in our DFT code (576 atoms): 38 s on one H100.", "dielectric-dependent r²SCAN hybrid single point of the defect in the perfect supercell, with a search for lower electronic states, in our DFT code (576 atoms): 46 s on one H100.", "dielectric-dependent r²SCAN hybrid single point of the host alone in the perfect supercell, with a search for lower electronic states, in our DFT code (576 atoms): 47 s on one H100."]}